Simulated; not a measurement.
{"formula": "Cd2ZnS3", "space_group": "Imm2", "property": "electric field gradients and quadrupole couplings", "method": {"name": "r²SCAN", "program": "dft", "known_error": "In our tests on 74 crystals, 83 quadrupole couplings of various elements lay typically 10% from the measured ones, and within 25% four times in five, though small ones can be far off."}, "notes": ["The gradients are for atoms at rest. Vzz is the tensor's principal value of largest size. A coupling is the size of eQVzz/h, for the isotope's tabulated quadrupole moment Q (Stone, IAEA, INDC(NDS)-0833, 2021). A site's number counts its element's sites in the structure's order.", "The remaining notes are on the crystal's structure and ground state.", "The gap in r²SCAN is typically 20 to 30% too narrow, by our tests."], "caution": "Some of these results are doubtful; see the notes after them.", "values": {"sites": {"Cd": {"Vzz_1e21_V_per_m2": -1.49, "asymmetry": 0.23}, "Zn": {"Vzz_1e21_V_per_m2": -1.07, "asymmetry": 0.94, "Vzz_axis": "along b", "isotope": "67Zn", "quadrupole_coupling_size_MHz": 3.16, "highest_NQR_line_MHz": 0.842}, "S1": {"Vzz_1e21_V_per_m2": 1.33, "asymmetry": 0.37, "isotope": "33S", "quadrupole_coupling_size_MHz": 2.24, "highest_NQR_line_MHz": 1.14}, "S2": {"Vzz_1e21_V_per_m2": -1.25, "asymmetry": 0.27, "isotope": "33S", "quadrupole_coupling_size_MHz": 2.09, "highest_NQR_line_MHz": 1.06}}}, "structure": {"cell": {"a": 4.013, "b": 12.119, "c": 5.743}, "sites": [["Cd", "4d", 0, 0.3368, 0], ["Zn", "2a", 0, 0, 0.0013], ["S", "2b", 0, 0.5, 0.7219], ["S", "4d", 0, 0.1578, 0.7689]], "relaxed_in": "r²SCAN", "starting_structure": "a calculated one from the Alexandria database"}, "ground_state": {"method": "r²SCAN", "program": "dft", "energy_above_hull_meV_per_atom": 12, "magnetic_order": "none"}, "notes_on_the_results": {"notes": ["Where the asymmetry is near 1, Vzz's sign and axis say little."]}, "run_times": {"this_property": ["r²SCAN single point with electric field gradients (6 atoms, 243 k-points): 10 s on 4 vCPUs (AMD EPYC)."]}}